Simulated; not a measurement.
{"formula": "YScRh2", "space_group": "Fm-3m", "property": "Bader charges", "method": {"name": "r²SCAN, with Bader's analysis of the density", "program": "our DFT code", "known_error": "In our tests on over 100 crystals, our DFT code's and VASP's mean charges of an element differed by 0.01 e in the median, and by about 0.3 e at most, in perchlorates, where our DFT code's match a calculation with all the electrons."}, "notes": ["A Bader charge is not an oxidation state: in a salt it's usually smaller, and in an alloy it also counts how the atoms share the space.", "Our own script averages the atoms' charges, and gives any maximum of the density on a bond between two like atoms of a non-metal or metalloid to those atoms.", "Electrons between the atoms, as in an electride, count as an atom's unless the density has a maximum there."], "values": {"mean_charges_e": {"Y": 1.61, "Sc": 1.57, "Rh": -1.59}, "mean_basin_volumes_Å3": {"Y": 13.7, "Sc": 10.8, "Rh": 24.2}}, "structure": {"cell": {"a": 6.635}, "sites": [["Y", "4a", 0, 0, 0], ["Sc", "4b", 0.5, 0.5, 0.5], ["Rh", "8c", 0.25, 0.25, 0.25]], "relaxed_in": "r²SCAN", "starting_structure": "a calculated one from the Alexandria database"}, "ground_state": {"method": "r²SCAN", "program": "our DFT code", "energy_above_hull_meV_per_atom": 42, "magnetic_order": "none"}, "run_times": {"this_property": ["Our DFT code, r²SCAN single point with Bader charges (4 atoms, 14×14×14 k-mesh): 15 s on 4 vCPUs (Intel Xeon)."]}}